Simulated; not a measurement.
{"formula": "MnCu3Au4", "space_group": "Pmma", "property": "Mössbauer parameters", "of": {"nucleus": "197Au"}, "method": {"name": "r²SCAN", "program": "dft", "known_error": "Those of linear gold(I) were 11 to 38% too small, and those of square-planar gold(III) up to 1.9 mm/s off, most of all where the measured one is near zero. These runs use the DFT code's usual PAW data, as the ground state did."}, "notes": ["The hyperfine field rests on the calculated magnetic order, leaves out its orbital and dipolar parts, which can be as large, and isn't given as a value. It has hardly been tested at this nucleus, and may be several times off.", "Spin–orbit coupling is left out, which can move the gradients at and beside Au. In our tests it moved some heavy elements' by next to nothing, and Bi's in Bi₂Se₃ by over half.", "The gradients are those of the magnetic state, whose order, uneven filling of the orbitals or slight distortion can give a site a gradient or an asymmetry that the structure's symmetry forbids.", "The remaining notes are on the crystal's structure and ground state.", "r²SCAN can give a metal moments that are too large, or that the real one lacks, and can choose the wrong order."], "caution": "Some of these results are doubtful; see the notes after them.", "values": {"sites": {"Au1": {"isomer_shift_mm_per_s": null, "quadrupole_splitting_mm_per_s": 0.93, "Vzz_1e21_V_per_m2": 8.76, "asymmetry": 0.15, "Vzz_axis": "at 42° to its shortest bond (to Cu)", "contact_hyperfine_field_T": null}, "Au2": {"isomer_shift_mm_per_s": null, "quadrupole_splitting_mm_per_s": -0.33, "Vzz_1e21_V_per_m2": -3.04, "asymmetry": 0.46, "Vzz_axis": "towards a neighbouring Au", "contact_hyperfine_field_T": null}}}, "structure": {"cell": {"a": 9.019, "b": 5.757, "c": 4.62}, "sites": [["Mn", "2a", 0, 0, 0], ["Cu", "2b", 0, 0.5, 0], ["Cu", "2e", 0.25, 0, 0.3884], ["Cu", "2f", 0.25, 0.5, 0.3865], ["Au", "4h", 0, 0.254, 0.5], ["Au", "4k", 0.25, 0.2539, 0.8952]], "relaxed_in": "r²SCAN", "starting_structure": "a calculated one from the Alexandria database"}, "ground_state": {"method": "r²SCAN", "program": "dft", "energy_above_hull_meV_per_atom": 20, "magnetic_order": "ferromagnetic", "kind_of_order_is_decided_in_this_method": false}, "notes_on_the_results": {"notes": ["The parameters are for atoms at rest. Velocities are for the γ ray of 77.3 keV. The splitting has the sign of eQVzz, for the ground level's tabulated quadrupole moment Q of +547 mb (Stone, IAEA, INDC(NDS)-0833, 2021). A site's number counts its element's sites in the structure's order.", "At Au1 the isomer shift comes out as +2.18 mm/s.", "At Au1 the calculation gives a contact hyperfine field of −93.9 T, counted as positive along the crystal's net spin moment.", "At Au2 the isomer shift comes out as +2.07 mm/s.", "At Au2, a coarser mesh of k-points changes the quadrupole splitting by 0.02 mm/s.", "At Au2 the calculation gives a contact hyperfine field of −84.6 T, counted as positive along the crystal's net spin moment.", "By Löwdin's projections in the DFT code, Au1's d orbitals hold 9.74 electrons, and dxy + dx²−y² − (dxz + dyz)/2 − dz² is 0.00, with z along the axis of Vzz; Au2's d orbitals hold 9.74 electrons, and dxy + dx²−y² − (dxz + dyz)/2 − dz² is 0.00, with z along the axis of Vzz. These counts move charge from anions to cations, so they compare only between sites with like neighbours, and to about 0.03 electron. A positive imbalance makes Vzz more positive, but uneven p orbitals, which aren't counted, often outweigh it.", "The isomer shift is against a source in Pt, from the density at the nucleus by a straight line that is fitted to the measured shifts of 12 sites. It misses those by nearly a fifth of their range, so the shift isn't given as a value.", "The remaining notes are on the crystal's structure and ground state.", "The magnetic order is undecided, since the lowest states are too close to rank with confidence."]}, "run_times": {"this_property": ["r²SCAN single point with electric field gradients (16 atoms, 792 k-points, spin-polarised): 2.6 min on 16 vCPUs (Intel Xeon).", "r²SCAN single point with electric field gradients on a coarser k-mesh as a check (16 atoms, 378 k-points, spin-polarised): 56 s on 16 vCPUs (Intel Xeon).", "r²SCAN single point (16 atoms, 384 k-points, spin-polarised): 1.7 min on 16 vCPUs (Intel Xeon).", "Together these used 85 vCPU-minutes."]}}